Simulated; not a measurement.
{"formula": "ZnO", "space_group": "P6_3mc", "property": "sound speeds, the Debye temperature, and rough estimates of the thermal conductivity", "method": {"name": "Christoffel's equation for sound, starting from the crystal as relaxed in RPBE", "program": "dft", "run_in": "RPBE", "by_quantity": ["Debye temperature, longitudinal speed of sound, transverse speed of sound: RPBE, from the elastic constants"], "in_general": "The elastic constants, from strained cells in the ground state's own method, give the speeds and the Debye temperature. Cahill's model gives the conductivity of a glass, and Slack's formula a rough one for the crystal, with no scattering calculated and the anharmonicity guessed from Poisson's ratio. In our test on 51 measured crystals, with r²SCAN's elastic constants, Slack's was typically off by a factor of 2.6, either way. The ground state's own program gives the stresses. Our own scripts fit the elastic constants to them, and apply the published formulas."}, "structure": {"cell": {"a": 3.318, "c": 5.353}, "sites": [["Zn", "2b", "1/3", "2/3", 0], ["O", "2b", "1/3", "2/3", 0.3793]], "relaxed_in": "RPBE", "starting_structure": "a measured one from the Crystallography Open Database"}, "values": {"longitudinal_sound_speed_of_a_polycrystal_in_km/s": 5.7, "shear_sound_speed_of_a_polycrystal_in_km/s": 2.81, "Debye_mean_of_the_sound_speeds_in_km/s": 3.15, "highest_sound_speed_in_any_direction_in_km/s": 5.92, "lowest_sound_speed_in_any_direction_in_km/s": 2.65, "acoustic_impedance_of_a_polycrystal_in_MRayl": 30.2, "Debye_temperature_from_the_elastic_constants_in_K": 401, "least_lattice_thermal_conductivity_at_300_K_by_Cahill's_model_in_W/(m_K)": 1.0, "lattice_thermal_conductivity_at_300_K_by_Slack's_formula_in_W/(m_K)": 5.8}, "notes_on_the_results": {"notes": ["Sound, from the elastic constants by the DFT code's RPBE: in a polycrystal 5.70 km/s lengthwise and 2.81 in shear, from a bulk modulus of 116 GPa, a shear modulus of 41.7 GPa and a density of 5.30 g/cm³. Its acoustic impedance is 30.2 MRayl.", "The three waves' speeds in km/s are 5.77, 2.79 and 2.65 along a; 5.92, 2.65 and 2.65 along c. Over all directions they range from 2.65 to 5.92.", "Debye temperature: 401 K, from a mean speed of 3.15 km/s, which is over the single crystal's directions and weights the slowest waves most.", "Cahill's model gives 1.00 W/(m K) at 300 K for the conductivity that its lattice would have as a glass, which is roughly the least that it could have.", "Slack's formula gives 5.8 W/(m K) at 300 K, for 4 atoms in the primitive cell and a Grüneisen parameter of 2.05, which is only guessed from Poisson's ratio, 0.34. No scattering of phonons was calculated."]}, "run_times": {"this_calculation": ["RPBE relaxation in a fixed cell for the elastic constants, 4 runs (4 atoms, 1,176 k-points): from 12 s to 1.8 min (both of those: 3 steps) on 4 vCPUs (Intel Xeon), summing to 4.4 min."]}}